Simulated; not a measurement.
{"formula": "SrFeP2O7", "space_group": "P2_1/c", "property": "infrared spectrum", "method": {"name": "r²SCAN+U (U = 2.5 eV on Fe), from the harmonic vibrations at Γ and the Born charges, with those charges from Berry phases, and with the electronic permittivity in HSE06", "program": "dft", "known_error": "In our tests of r²SCAN on 200 measured infrared and Raman lines of 41 crystals, half of the frequencies were within 1.6% and nine in ten within 7%, soft ones worst, but no intensity was compared with a measurement; none of those tests was on a magnet."}, "notes": ["In our tests HSE06's electronic permittivity was 5% below the measured one in MnO, and 7 to 25% below PBEsol+U's in four oxides.", "By symmetry, the optical modes are 33Ag + 33Bg, seen in Raman spectra alone; and 32Au + 31Bu, seen in infrared spectra alone.", "Only a few kinds of bond are examined in naming a mode's motion, so it may also stretch others.", "The lines are at their harmonic, transverse frequencies. Stability away from Γ wasn't calculated. Intensities are areas, averaged over directions and for a mole of the formula as it's written. A relative one has the largest as 100, and is null where symmetry forbids the line. Brackets give the direction of the field that is absorbed. Only the main shares of the kinetic energy are given.", "The remaining notes are on the crystal's structure and ground state.", "In our tests on oxides, the gap in r²SCAN with a U missed measured ones by 0.5 eV on average, and was about as often too wide as too narrow.", "r²SCAN+U can choose the wrong magnetic order, or give one to a crystal that really has none."], "values": {"infrared_active_lines": 63, "strongest_line_cm-1": 1104, "its_intensity_km_per_mol": 1184, "total_intensity_km_per_mol": 7295, "highest_polar_longitudinal_frequency_cm-1": 1205, "lines": [{"frequency_cm-1": 57, "symmetry": "Ag", "relative_intensity": null, "raman_active": true, "kinetic_energy": "Sr 56%, O 22%"}, {"frequency_cm-1": 79, "symmetry": "Bg", "relative_intensity": null, "raman_active": true, "kinetic_energy": "Sr 49%, O 31%"}, {"frequency_cm-1": 89, "symmetry": "Au (∥ b)", "relative_intensity": 0, "raman_active": false, "kinetic_energy": "O 48%, Fe 32%, P 19%"}, {"frequency_cm-1": 91, "symmetry": "Ag", "relative_intensity": null, "raman_active": true, "kinetic_energy": "Sr 63%, O 16%, Fe 15%"}, {"frequency_cm-1": 94, "symmetry": "Bu (⊥ b)", "relative_intensity": 0, "raman_active": false, "kinetic_energy": "O 46%, Fe 27%, P 27%", "motion": "shifts P₂O₇ groups"}, {"frequency_cm-1": 95, "symmetry": "Au (∥ b)", "relative_intensity": 0, "raman_active": false, "kinetic_energy": "Sr 76%"}, {"frequency_cm-1": 103, "symmetry": "Au (∥ b)", "relative_intensity": 2, "raman_active": false, "kinetic_energy": "Sr 54%, O 28%"}, {"frequency_cm-1": 105, "symmetry": "Bg", "relative_intensity": null, "raman_active": true, "kinetic_energy": "Sr 52%, O 34%"}, {"frequency_cm-1": 106, "symmetry": "Ag", "relative_intensity": null, "raman_active": true, "kinetic_energy": "O 63%, P 21%"}, {"frequency_cm-1": 108, "symmetry": "Bg", "relative_intensity": null, "raman_active": true, "kinetic_energy": "Fe 59%, O 29%"}, {"frequency_cm-1": 109, "symmetry": "Ag", "relative_intensity": null, "raman_active": true, "kinetic_energy": "Fe 36%, O 34%, Sr 22%"}, {"frequency_cm-1": 114, "symmetry": "Bu (⊥ b)", "relative_intensity": 3, "raman_active": false, "kinetic_energy": "O 57%, Fe 23%"}, {"frequency_cm-1": 118, "symmetry": "Ag", "relative_intensity": null, "raman_active": true, "kinetic_energy": "Sr 32%, O 30%, Fe 24%"}, {"frequency_cm-1": 120, "symmetry": "Bu (⊥ b)", "relative_intensity": 4, "raman_active": false, "kinetic_energy": "Sr 69%, O 15%"}, {"frequency_cm-1": 120, "symmetry": "Bg", "relative_intensity": null, "raman_active": true, "kinetic_energy": "Sr 41%, O 29%, Fe 18%"}, {"frequency_cm-1": 128, "symmetry": "Bg", "relative_intensity": null, "raman_active": true, "kinetic_energy": "O 59%, P 21%, Fe 17%"}, {"frequency_cm-1": 130, "symmetry": "Au (∥ b)", "relative_intensity": 0, "raman_active": false, "kinetic_energy": "Sr 50%, O 36%"}, {"frequency_cm-1": 131, "symmetry": "Ag", "relative_intensity": null, "raman_active": true, "kinetic_energy": "O 61%, Fe 21%, P 15%"}, {"frequency_cm-1": 133, "symmetry": "Au (∥ b)", "relative_intensity": 0, "raman_active": false, "kinetic_energy": "Sr 44%, Fe 32%, O 20%"}, {"frequency_cm-1": 138, "symmetry": "Ag", "relative_intensity": null, "raman_active": true, "kinetic_energy": "Sr 69%, Fe 15%"}, {"frequency_cm-1": 145, "symmetry": "Bu (⊥ b)", "relative_intensity": 2, "raman_active": false, "kinetic_energy": "O 40%, Sr 33%, Fe 20%"}, {"frequency_cm-1": 147, "symmetry": "Bg", "relative_intensity": null, "raman_active": true, "kinetic_energy": "O 56%, Fe 17%", "motion": "turns P₂O₇ groups"}, {"frequency_cm-1": 152, "symmetry": "Bg", "relative_intensity": null, "raman_active": true, "kinetic_energy": "Sr 38%, O 28%, Fe 21%"}, {"frequency_cm-1": 152, "symmetry": "Au (∥ b)", "relative_intensity": 0, "raman_active": false, "kinetic_energy": "O 64%, P 20%"}, {"frequency_cm-1": 155, "symmetry": "Bu (⊥ b)", "relative_intensity": 6, "raman_active": false, "kinetic_energy": "Sr 63%, O 30%"}, {"frequency_cm-1": 161, "symmetry": "Ag", "relative_intensity": null, "raman_active": true, "kinetic_energy": "O 54%, Fe 26%"}, {"frequency_cm-1": 163, "symmetry": "Au (∥ b)", "relative_intensity": 0, "raman_active": false, "kinetic_energy": "O 59%, Fe 18%"}, {"frequency_cm-1": 165, "symmetry": "Bu (⊥ b)", "relative_intensity": 8, "raman_active": false, "kinetic_energy": "O 67%"}, {"frequency_cm-1": 166, "symmetry": "Bg", "relative_intensity": null, "raman_active": true, "kinetic_energy": "O 64%, Sr 22%"}, {"frequency_cm-1": 167, "symmetry": "Ag", "relative_intensity": null, "raman_active": true, "kinetic_energy": "O 67%, P 18%"}, {"frequency_cm-1": 171, "symmetry": "Au (∥ b)", "relative_intensity": 0, "raman_active": false, "kinetic_energy": "O 71%, Fe 17%", "motion": "turns P₂O₇ groups"}, {"frequency_cm-1": 178, "symmetry": "Bu (⊥ b)", "relative_intensity": 7, "raman_active": false, "kinetic_energy": "O 50%, Sr 27%"}, {"frequency_cm-1": 178, "symmetry": "Bg", "relative_intensity": null, "raman_active": true, "kinetic_energy": "O 56%, Sr 28%"}, {"frequency_cm-1": 179, "symmetry": "Ag", "relative_intensity": null, "raman_active": true, "kinetic_energy": "O 69%"}, {"frequency_cm-1": 190, "symmetry": "Au (∥ b)", "relative_intensity": 0, "raman_active": false, "kinetic_energy": "O 68%, P 29%", "motion": "shifts P₂O₇ groups"}, {"frequency_cm-1": 195, "symmetry": "Au (∥ b)", "relative_intensity": 7, "raman_active": false, "kinetic_energy": "O 62%, Sr 20%"}, {"frequency_cm-1": 200, "symmetry": "Bu (⊥ b)", "relative_intensity": 3, "raman_active": false, "kinetic_energy": "O 60%, Fe 17%"}, {"frequency_cm-1": 203, "symmetry": "Bg", "relative_intensity": null, "raman_active": true, "kinetic_energy": "O 52%, Sr 21%, P 18%"}, {"frequency_cm-1": 205, "symmetry": "Ag", "relative_intensity": null, "raman_active": true, "kinetic_energy": "O 65%"}, {"frequency_cm-1": 208, "symmetry": "Bg", "relative_intensity": null, "raman_active": true, "kinetic_energy": "O 52%, Fe 32%"}, {"frequency_cm-1": 217, "symmetry": "Bu (⊥ b)", "relative_intensity": 1, "raman_active": false, "kinetic_energy": "O 56%, Fe 31%"}, {"frequency_cm-1": 225, "symmetry": "Bg", "relative_intensity": null, "raman_active": true, "kinetic_energy": "O 48%, Fe 32%"}, {"frequency_cm-1": 230, "symmetry": "Au (∥ b)", "relative_intensity": 2, "raman_active": false, "kinetic_energy": "O 49%, Fe 36%"}, {"frequency_cm-1": 230, "symmetry": "Ag", "relative_intensity": null, "raman_active": true, "kinetic_energy": "O 54%, Fe 27%, P 16%"}, {"frequency_cm-1": 231, "symmetry": "Bu (⊥ b)", "relative_intensity": 12, "raman_active": false, "kinetic_energy": "O 57%, Fe 31%"}, {"frequency_cm-1": 246, "symmetry": "Bu (⊥ b)", "relative_intensity": 3, "raman_active": false, "kinetic_energy": "O 78%", "motion": "bends P₂O₇ groups"}, {"frequency_cm-1": 253, "symmetry": "Ag", "relative_intensity": null, "raman_active": true, "kinetic_energy": "O 65%, Fe 22%"}, {"frequency_cm-1": 265, "symmetry": "Bg", "relative_intensity": null, "raman_active": true, "kinetic_energy": "O 66%, Fe 24%"}, {"frequency_cm-1": 270, "symmetry": "Au (∥ b)", "relative_intensity": 0, "raman_active": false, "kinetic_energy": "O 76%, Fe 18%", "motion": "bends P₂O₇ groups"}, {"frequency_cm-1": 276, "symmetry": "Bu (⊥ b)", "relative_intensity": 6, "raman_active": false, "kinetic_energy": "O 70%, Fe 22%"}, {"frequency_cm-1": 281, "symmetry": "Au (∥ b)", "relative_intensity": 3, "raman_active": false, "kinetic_energy": "O 76%"}, {"frequency_cm-1": 287, "symmetry": "Ag", "relative_intensity": null, "raman_active": true, "kinetic_energy": "O 57%, Fe 35%"}, {"frequency_cm-1": 291, "symmetry": "Bg", "relative_intensity": null, "raman_active": true, "kinetic_energy": "O 88%"}, {"frequency_cm-1": 298, "symmetry": "Ag", "relative_intensity": null, "raman_active": true, "kinetic_energy": "O 86%", "motion": "bends P₂O₇ groups"}, {"frequency_cm-1": 300, "symmetry": "Bu (⊥ b)", "relative_intensity": 1, "raman_active": false, "kinetic_energy": "O 66%, Fe 28%"}, {"frequency_cm-1": 300, "symmetry": "Au (∥ b)", "relative_intensity": 14, "raman_active": false, "kinetic_energy": "Fe 48%, O 43%"}, {"frequency_cm-1": 304, "symmetry": "Bg", "relative_intensity": null, "raman_active": true, "kinetic_energy": "O 64%, Fe 26%"}, {"frequency_cm-1": 330, "symmetry": "Au (∥ b)", "relative_intensity": 0, "raman_active": false, "kinetic_energy": "O 92%", "motion": "bends P₂O₇ groups"}, {"frequency_cm-1": 331, "symmetry": "Ag", "relative_intensity": null, "raman_active": true, "kinetic_energy": "O 86%", "motion": "bends P₂O₇ groups"}, {"frequency_cm-1": 339, "symmetry": "Bg", "relative_intensity": null, "raman_active": true, "kinetic_energy": "O 84%", "motion": "bends P₂O₇ groups"}, {"frequency_cm-1": 348, "symmetry": "Au (∥ b)", "relative_intensity": 0, "raman_active": false, "kinetic_energy": "O 87%", "motion": "bends P₂O₇ groups"}, {"frequency_cm-1": 356, "symmetry": "Bu (⊥ b)", "relative_intensity": 0, "raman_active": false, "kinetic_energy": "O 80%, P 17%", "motion": "bends P₂O₇ groups"}, {"frequency_cm-1": 360, "symmetry": "Ag", "relative_intensity": null, "raman_active": true, "kinetic_energy": "O 90%", "motion": "bends P₂O₇ groups"}, {"frequency_cm-1": 366, "symmetry": "Bu (⊥ b)", "relative_intensity": 0, "raman_active": false, "kinetic_energy": "O 80%", "motion": "bends P₂O₇ groups"}, {"frequency_cm-1": 372, "symmetry": "Bg", "relative_intensity": null, "raman_active": true, "kinetic_energy": "O 77%", "motion": "bends P₂O₇ groups"}, {"frequency_cm-1": 373, "symmetry": "Au (∥ b)", "relative_intensity": 4, "raman_active": false, "kinetic_energy": "O 80%", "motion": "bends P₂O₇ groups"}, {"frequency_cm-1": 377, "symmetry": "Ag", "relative_intensity": null, "raman_active": true, "kinetic_energy": "O 78%", "motion": "bends P₂O₇ groups"}, {"frequency_cm-1": 387, "symmetry": "Bg", "relative_intensity": null, "raman_active": true, "kinetic_energy": "O 84%", "motion": "bends P₂O₇ groups"}, {"frequency_cm-1": 391, "symmetry": "Bu (⊥ b)", "relative_intensity": 0, "raman_active": false, "kinetic_energy": "O 86%", "motion": "bends P₂O₇ groups"}, {"frequency_cm-1": 425, "symmetry": "Au (∥ b)", "relative_intensity": 0, "raman_active": false, "kinetic_energy": "O 95%", "motion": "bends P₂O₇ groups"}, {"frequency_cm-1": 425, "symmetry": "Bu (⊥ b)", "relative_intensity": 4, "raman_active": false, "kinetic_energy": "O 93%", "motion": "bends P₂O₇ groups"}, {"frequency_cm-1": 444, "symmetry": "Ag", "relative_intensity": null, "raman_active": true, "kinetic_energy": "O 97%", "motion": "bends P₂O₇ groups"}, {"frequency_cm-1": 446, "symmetry": "Bg", "relative_intensity": null, "raman_active": true, "kinetic_energy": "O 93%", "motion": "bends P₂O₇ groups"}, {"frequency_cm-1": 487, "symmetry": "Ag", "relative_intensity": null, "raman_active": true, "kinetic_energy": "O 90%", "motion": "bends P₂O₇ groups"}, {"frequency_cm-1": 487, "symmetry": "Bu (⊥ b)", "relative_intensity": 6, "raman_active": false, "kinetic_energy": "O 91%", "motion": "bends P₂O₇ groups"}, {"frequency_cm-1": 489, "symmetry": "Bg", "relative_intensity": null, "raman_active": true, "kinetic_energy": "O 95%", "motion": "bends P₂O₇ groups"}, {"frequency_cm-1": 491, "symmetry": "Au (∥ b)", "relative_intensity": 16, "raman_active": false, "kinetic_energy": "O 88%", "motion": "bends P₂O₇ groups"}, {"frequency_cm-1": 506, "symmetry": "Bu (⊥ b)", "relative_intensity": 22, "raman_active": false, "kinetic_energy": "O 62%, P 37%", "motion": "bends P₂O₇ groups"}, {"frequency_cm-1": 519, "symmetry": "Bg", "relative_intensity": null, "raman_active": true, "kinetic_energy": "O 78%, P 22%", "motion": "bends P₂O₇ groups"}, {"frequency_cm-1": 522, "symmetry": "Au (∥ b)", "relative_intensity": 23, "raman_active": false, "kinetic_energy": "O 60%, P 40%", "motion": "bends P₂O₇ groups"}, {"frequency_cm-1": 523, "symmetry": "Ag", "relative_intensity": null, "raman_active": true, "kinetic_energy": "O 74%, P 26%", "motion": "bends P₂O₇ groups"}, {"frequency_cm-1": 532, "symmetry": "Au (∥ b)", "relative_intensity": 0, "raman_active": false, "kinetic_energy": "O 87%", "motion": "bends P₂O₇ groups"}, {"frequency_cm-1": 535, "symmetry": "Ag", "relative_intensity": null, "raman_active": true, "kinetic_energy": "O 68%, P 31%", "motion": "bends P₂O₇ groups"}, {"frequency_cm-1": 539, "symmetry": "Bu (⊥ b)", "relative_intensity": 2, "raman_active": false, "kinetic_energy": "O 79%, P 20%", "motion": "bends P₂O₇ groups"}, {"frequency_cm-1": 540, "symmetry": "Bg", "relative_intensity": null, "raman_active": true, "kinetic_energy": "O 76%, P 23%", "motion": "bends P₂O₇ groups"}, {"frequency_cm-1": 544, "symmetry": "Ag", "relative_intensity": null, "raman_active": true, "kinetic_energy": "O 73%, P 27%", "motion": "bends P₂O₇ groups"}, {"frequency_cm-1": 548, "symmetry": "Au (∥ b)", "relative_intensity": 2, "raman_active": false, "kinetic_energy": "O 75%, P 24%", "motion": "bends P₂O₇ groups"}, {"frequency_cm-1": 550, "symmetry": "Bu (⊥ b)", "relative_intensity": 10, "raman_active": false, "kinetic_energy": "O 75%, P 25%", "motion": "bends P₂O₇ groups"}, {"frequency_cm-1": 568, "symmetry": "Bg", "relative_intensity": null, "raman_active": true, "kinetic_energy": "O 73%, P 26%", "motion": "bends P₂O₇ groups"}, {"frequency_cm-1": 575, "symmetry": "Bu (⊥ b)", "relative_intensity": 8, "raman_active": false, "kinetic_energy": "O 78%, P 21%", "motion": "bends P₂O₇ groups"}, {"frequency_cm-1": 581, "symmetry": "Au (∥ b)", "relative_intensity": 1, "raman_active": false, "kinetic_energy": "O 76%, P 22%", "motion": "bends P₂O₇ groups"}, {"frequency_cm-1": 584, "symmetry": "Bg", "relative_intensity": null, "raman_active": true, "kinetic_energy": "O 75%, P 23%", "motion": "bends P₂O₇ groups"}, {"frequency_cm-1": 584, "symmetry": "Ag", "relative_intensity": null, "raman_active": true, "kinetic_energy": "O 78%, P 21%", "motion": "bends P₂O₇ groups"}, {"frequency_cm-1": 618, "symmetry": "Ag", "relative_intensity": null, "raman_active": true, "kinetic_energy": "O 74%, P 24%", "motion": "bends P₂O₇ groups"}, {"frequency_cm-1": 623, "symmetry": "Au (∥ b)", "relative_intensity": 0, "raman_active": false, "kinetic_energy": "O 73%, P 25%", "motion": "bends P₂O₇ groups"}, {"frequency_cm-1": 633, "symmetry": "Bu (⊥ b)", "relative_intensity": 3, "raman_active": false, "kinetic_energy": "O 77%, P 20%", "motion": "bends P₂O₇ groups"}, {"frequency_cm-1": 634, "symmetry": "Bg", "relative_intensity": null, "raman_active": true, "kinetic_energy": "O 76%, P 21%", "motion": "bends P₂O₇ groups"}, {"frequency_cm-1": 739, "symmetry": "Bu (⊥ b)", "relative_intensity": 8, "raman_active": false, "kinetic_energy": "O 51%, P 49%", "motion": "stretches P–O symmetrically"}, {"frequency_cm-1": 741, "symmetry": "Au (∥ b)", "relative_intensity": 4, "raman_active": false, "kinetic_energy": "O 55%, P 45%", "motion": "stretches P–O symmetrically"}, {"frequency_cm-1": 758, "symmetry": "Bg", "relative_intensity": null, "raman_active": true, "kinetic_energy": "O 58%, P 42%", "motion": "stretches P–O symmetrically"}, {"frequency_cm-1": 760, "symmetry": "Ag", "relative_intensity": null, "raman_active": true, "kinetic_energy": "O 57%, P 43%", "motion": "stretches P–O symmetrically"}, {"frequency_cm-1": 929, "symmetry": "Bu (⊥ b)", "relative_intensity": 39, "raman_active": false, "kinetic_energy": "O 79%, P 21%", "motion": "stretches P–O"}, {"frequency_cm-1": 931, "symmetry": "Ag", "relative_intensity": null, "raman_active": true, "kinetic_energy": "O 77%, P 23%", "motion": "stretches P–O"}, {"frequency_cm-1": 941, "symmetry": "Au (∥ b)", "relative_intensity": 73, "raman_active": false, "kinetic_energy": "O 79%, P 21%", "motion": "stretches P–O"}, {"frequency_cm-1": 950, "symmetry": "Bg", "relative_intensity": null, "raman_active": true, "kinetic_energy": "O 75%, P 25%", "motion": "stretches P–O"}, {"frequency_cm-1": 993, "symmetry": "Ag", "relative_intensity": null, "raman_active": true, "kinetic_energy": "O 96%", "motion": "stretches P–O"}, {"frequency_cm-1": 995, "symmetry": "Bg", "relative_intensity": null, "raman_active": true, "kinetic_energy": "O 95%", "motion": "stretches P–O"}, {"frequency_cm-1": 997, "symmetry": "Bu (⊥ b)", "relative_intensity": 11, "raman_active": false, "kinetic_energy": "O 96%", "motion": "stretches P–O"}, {"frequency_cm-1": 1000, "symmetry": "Au (∥ b)", "relative_intensity": 5, "raman_active": false, "kinetic_energy": "O 96%", "motion": "stretches P–O"}, {"frequency_cm-1": 1033, "symmetry": "Bu (⊥ b)", "relative_intensity": 22, "raman_active": false, "kinetic_energy": "O 79%, P 21%", "motion": "stretches P–O"}, {"frequency_cm-1": 1034, "symmetry": "Au (∥ b)", "relative_intensity": 5, "raman_active": false, "kinetic_energy": "O 77%, P 23%", "motion": "stretches P–O"}, {"frequency_cm-1": 1048, "symmetry": "Ag", "relative_intensity": null, "raman_active": true, "kinetic_energy": "O 59%, P 40%", "motion": "stretches P–O antisymmetrically"}, {"frequency_cm-1": 1051, "symmetry": "Bg", "relative_intensity": null, "raman_active": true, "kinetic_energy": "O 60%, P 40%", "motion": "stretches P–O antisymmetrically"}, {"frequency_cm-1": 1054, "symmetry": "Bg", "relative_intensity": null, "raman_active": true, "kinetic_energy": "O 74%, P 26%", "motion": "stretches P–O"}, {"frequency_cm-1": 1057, "symmetry": "Ag", "relative_intensity": null, "raman_active": true, "kinetic_energy": "O 73%, P 27%", "motion": "stretches P–O"}, {"frequency_cm-1": 1067, "symmetry": "Bu (⊥ b)", "relative_intensity": 50, "raman_active": false, "kinetic_energy": "O 59%, P 41%", "motion": "stretches P–O antisymmetrically"}, {"frequency_cm-1": 1078, "symmetry": "Au (∥ b)", "relative_intensity": 24, "raman_active": false, "kinetic_energy": "O 58%, P 41%", "motion": "stretches P–O antisymmetrically"}, {"frequency_cm-1": 1087, "symmetry": "Ag", "relative_intensity": null, "raman_active": true, "kinetic_energy": "O 60%, P 40%", "motion": "stretches P–O antisymmetrically"}, {"frequency_cm-1": 1092, "symmetry": "Au (∥ b)", "relative_intensity": 20, "raman_active": false, "kinetic_energy": "O 60%, P 40%", "motion": "stretches P–O antisymmetrically"}, {"frequency_cm-1": 1096, "symmetry": "Bg", "relative_intensity": null, "raman_active": true, "kinetic_energy": "O 58%, P 42%", "motion": "stretches P–O antisymmetrically"}, {"frequency_cm-1": 1100, "symmetry": "Ag", "relative_intensity": null, "raman_active": true, "kinetic_energy": "O 57%, P 43%", "motion": "stretches P–O antisymmetrically"}, {"frequency_cm-1": 1104, "symmetry": "Bu (⊥ b)", "relative_intensity": 100, "raman_active": false, "kinetic_energy": "O 56%, P 44%", "motion": "stretches P–O antisymmetrically"}, {"frequency_cm-1": 1118, "symmetry": "Bu (⊥ b)", "relative_intensity": 40, "raman_active": false, "kinetic_energy": "O 57%, P 43%", "motion": "stretches P–O antisymmetrically"}, {"frequency_cm-1": 1120, "symmetry": "Bg", "relative_intensity": null, "raman_active": true, "kinetic_energy": "O 56%, P 44%", "motion": "stretches P–O antisymmetrically"}, {"frequency_cm-1": 1139, "symmetry": "Ag", "relative_intensity": null, "raman_active": true, "kinetic_energy": "O 58%, P 42%", "motion": "stretches P–O antisymmetrically"}, {"frequency_cm-1": 1140, "symmetry": "Au (∥ b)", "relative_intensity": 15, "raman_active": false, "kinetic_energy": "O 58%, P 42%", "motion": "stretches P–O antisymmetrically"}, {"frequency_cm-1": 1159, "symmetry": "Bg", "relative_intensity": null, "raman_active": true, "kinetic_energy": "O 58%, P 42%", "motion": "stretches P–O antisymmetrically"}, {"frequency_cm-1": 1160, "symmetry": "Au (∥ b)", "relative_intensity": 6, "raman_active": false, "kinetic_energy": "O 56%, P 44%", "motion": "stretches P–O antisymmetrically"}, {"frequency_cm-1": 1162, "symmetry": "Bu (⊥ b)", "relative_intensity": 4, "raman_active": false, "kinetic_energy": "O 59%, P 41%", "motion": "stretches P–O antisymmetrically"}]}, "structure": {"cell": {"a": 5.378, "b": 8.264, "c": 13.79, "beta": 112.6}, "sites": [["Sr", "4e", 0.0644, 0.161, 0.2782], ["Fe", "4e", 0.4262, 0.1498, 0.6055], ["P", "4e", 0.2056, 0.6995, 0.0188], ["P", "4e", 0.4129, 0.5366, 0.6644], ["O", "4e", 0.0615, 0.1687, 0.4703], ["O", "4e", 0.1985, 0.6839, 0.9078], ["O", "4e", 0.2819, 0.6197, 0.7318], ["O", "4e", 0.2857, 0.0602, 0.7943], ["O", "4e", 0.2865, 0.6144, 0.5489], ["O", "4e", 0.3266, 0.1397, 0.151], ["O", "4e", 0.4322, 0.5976, 0.0977]], "relaxed_in": "r²SCAN+U (U = 2.5 eV on Fe)", "starting_structure": "a measured one from the Crystallography Open Database"}, "ground_state": {"method": "r²SCAN+U", "program": "dft", "energy_above_hull_meV_per_atom": 0, "magnetic_order": "antiferromagnetic"}, "notes_on_the_results": {"notes": ["The Born charges, as means over directions and each element's atoms, are 2.57 for Sr, 2.34 for Fe, 3.56 for P and −1.72 for O. A line's dipole needn't follow from the mean Born charges, since their principal values run from −3.27 to −0.90 for O."]}, "run_times": {"this_property": ["r²SCAN+U finite-difference Γ-point phonons with their ground state (44 atoms, 24 k-points, spin-polarised): 4.0 h on 16 vCPUs (AMD EPYC).", "r²SCAN+U single point with Berry-phase polarisation, 67 runs (44 atoms, 30 k-points, spin-polarised): 3.1 to 9.4 min each on 16 vCPUs, summing to 5.4 h.", "HSE06 single point (44 atoms, 6 k-points, spin-polarised): 10 min on 16 vCPUs (AMD EPYC).", "HSE06 DFPT permittivity and Born charges with their ground state (44 atoms, 6 k-points, spin-polarised): 35 min on 32 vCPUs (AMD EPYC).", "Together these used 171 vCPU-hours."]}}